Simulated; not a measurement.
{"material": "VSn₂ on InGaP₂(110)", "family": "metallic compounds on III–V and II–VI semiconductors", "design": {"semiconductor": "InGaP2", "face": "(110)", "contact": "VSn2"}, "name": "VSn₂ on InGaP₂(110)", "semiconductor": "InGaP2", "semiconductor_face": "(110)", "contact": "VSn2", "contact_structure": "relaxed from COD 1528218", "contact_space_group": "Fddd", "spin": "none, so any magnetic order is left out", "terminating_element": null, "segregated_element": null, "method": "Periodic cells of alternating semiconductor and contact, each with two interfaces and its own orientation of the contact, which takes the strain. The learned potential PET-MAD chose each cell's endings and arrangement. Our DFT code then relaxed all but the semiconductor's middle in r²SCAN (PAW, 480 eV). A barrier joins r²SCAN's Fermi level to the bulk's HSE06 band edges through the electrostatic potential in that middle, with spin–orbit coupling in the valence edge. It and the interface energy are means of the cell's two interfaces. The interface energy is against the bulk semiconductor and the strained contact, whose strain energy is the learned potential's, at the chemical potentials given, which are in the middle of any range that is left free, and against the pure element for any added atoms. That with no reservoir has each cell at the potentials that favour it least, of those that the two crystals allow with the difference between the two mixed elements held as given. A relaxation has settled once its forces are under 0.12 eV/Å and the next step promises under 0.03 eV, or once they are under 0.35 eV/Å and two steps have gained under 0.03 eV.", "check_against_measurements": {"summary": "This method failed its comparison with measurements on such contacts. Against 47 published barriers of cleanly laid contacts on III–V crystals, nearly all pure metals and two on an antimony-covered face, it was 0.30 eV off (root mean square), and 0.19 eV too low on average. The difference between two contacts on one crystal was 0.22 eV off, which is worse than the 0.17 eV of predicting none, though the difference between two semiconductors under one metal did beat that. These compounds, the ordered alloys and interface energies are unchecked. So these values are this method's, and aren't known to be a real contact's.", "properties": {}}, "notes": ["every interface is clean and at 0 K; the search lets the outer 3 to 4 Å of each crystal mix, which for a reactive metal can take up most or all of the contact, as that may be only 11 Å thick", "the search is short and can miss the lowest arrangement, and the barriers have no image lowering or band bending", "the k-mesh is shifted to leave out the zone's centre, so states at a band's very edge aren't sampled; a negative barrier means that the Fermi level lies in the band, and its size is rough", "VASP supplied the band edges' small steps from the k-mesh to the true extrema, and the spin–orbit shift", "the two mixed elements' chemical potentials differ as the energies of formation of InP and GaP do, or as nearly as the contact allows", "InGaP₂ is an ordered crystal, which stands for the alloy with equal parts"], "caution": "Some of these results are doubtful; see the notes after them.", "electron_barrier_eV": 0.94, "hole_barrier_eV": 0.8, "hse06_band_gap_eV": 1.73, "interface_energy_J_per_m2": 0.82, "interface_energy_with_no_reservoir_J_per_m2": 0.88, "values_are": "means over the cells", "cells_without_a_result": 0, "barrier_standard_error_eV": 0.08, "barrier_standard_error_is": "from these cells' scatter", "chemical_potentials_against_the_elements_eV": {"In": -0.35, "Ga": -0.64, "P": -0.35, "V": -0.15, "Sn": -0.08}, "cells": [{"contact_face": "(001)", "contact_strains_percent": [6.3, 3.8], "area_angstrom2": 114.3, "formula": "Ga30In35P67Sn56V24", "electron_barrier_eV": 1.04, "hole_barrier_eV": 0.69, "interface_energy_J_per_m2": 0.74, "k_mesh": [6, 2, 1], "largest_force_eV_per_angstrom": 0.084, "relaxation_settled": true, "thickest_mixed_layer_angstrom": 1.7, "contact_atoms": 80, "contact_atoms_over_3.6_angstrom_from_the_semiconductors": 54, "structure_from_the_learned_potential": {"lattice_angstrom": [[0.0, 5.714, 0.0], [-20.01, 0.0, 0.0], [6.478, 1.411, 42.564]], "species": ["Sn", "Sn", "Sn", "Sn", "V", "V", "V", "V", "V", "V", "V", "V", "Sn", "Sn", "Sn", "Sn", "P", "Sn", "Sn", "Sn", "Sn", "Sn", "Sn", "Sn", "Sn", "In", "P", "In", "P", "P", "P", "In", "In", "In", "P", "P", "P", "Ga", "P", "P", "Ga", "Ga", "P", "Ga", "Ga", "In", "In", "In", "In", "In", "P", "P", "P", "P", "P", "Ga", "P", "Ga", "P", "Ga", "P", "Ga", "P", "Ga", "P", "P", "In", "P", "In", "P", "In", "P", "In", "P", "In", "Ga", "P", "Ga", "P", "Ga", "P", "Ga", "P", "Ga", "P", "P", "In", "P", "In", "P", "In", "P", "In", "P", "In", "Ga", "P", "Ga", "P", "Ga", "P", "Ga", "P", "Ga", "P", "P", "In", "P", "In", "P", "In", "P", "In", "P", "In", "Ga", "P", "Ga", "P", "Ga", "P", "Ga", "P", "Ga", "P", "P", "P", "P", "P", "P", "In", "In", "In", "In", "In", "Ga", "Ga", "P", "Ga", "Ga", "P", "P", "Ga", "P", "P", "P", "In", "In", "In", "P", "P", "P", "In", "P", "In", "Sn", "Sn", "Sn", "Sn", "Sn", "Sn", "Sn", "Sn", "P", "Sn", "Sn", "Sn", "Sn", "V", "V", "V", "V", "V", "V", "V", "V", "Sn", "Sn", "Sn", "Sn", "Sn", "Sn", "Sn", "Sn", "Sn", "Sn", "Sn", "Sn", "Sn", "Sn", "Sn", "Sn", "V", "V", "V", "V", "V", "V", "V", "V", "Sn", "Sn", "Sn", "Sn", "Sn", "Sn", "Sn", "Sn", "Sn", "Sn", "Sn", "Sn"], "cartesian_positions_angstrom": [[-14.042, 3.77, -17.692], [-19.04, 0.929, -17.504], [-9.04, 0.916, -17.55], [-3.948, 3.805, -17.409], [-6.598, 2.457, -16.879], [-13.97, 0.92, -16.832], [-16.531, 2.415, -16.767], [-11.619, 5.259, -16.728], [-8.871, 3.744, -16.731], [-3.876, 0.918, -16.642], [-18.932, 3.761, -16.629], [-1.604, 5.332, -16.594], [-6.44, 5.235, -16.318], [-11.515, 2.408, -16.243], [-16.506, 5.26, -16.184], [-1.419, 2.472, -16.142], [-13.429, 5.138, -15.143], [-14.658, 2.566, -14.722], [-8.326, 2.148, -14.628], [-5.304, 1.896, -14.563], [-18.095, 2.116, -14.528], [-19.666, 5.257, -14.4], [-9.217, 5.149, -14.416], [-2.719, 0.384, -14.069], [-11.775, 0.5, -13.495], [-2.039, 2.652, -12.23], [-3.84, 4.503, -12.127], [-5.942, 3.024, -12.044], [-0.052, 4.297, -12.007], [-8.091, 4.391, -12.029], [-16.055, 4.677, -12.063], [-10.055, 2.717, -11.973], [-14.167, 3.008, -11.94], [-17.884, 2.982, -11.85], [-11.997, 4.332, -11.763], [-5.959, 1.312, -10.117], [-1.993, 1.341, -10.036], [-3.932, 5.701, -10.057], [-18.03, 1.29, -9.999], [-14.012, 1.32, -10.022], [-0.041, 5.716, -10.043], [-7.981, 5.71, -10.031], [-9.994, 1.244, -9.938], [-16.018, 5.699, -9.983], [-12.023, 5.702, -9.863], [-5.976, 2.82, -8.048], [-1.997, 2.868, -8.019], [-18.028, 2.86, -8.008], [-14.034, 2.852, -8.009], [-9.975, 2.883, -7.997], [-4.005, 4.417, -8.03], [-0.006, 4.425, -8.016], [-7.958, 4.41, -8.017], [-16.02, 4.411, -7.979], [-12.014, 4.378, -7.927], [-16.008, 0.0, -6.003], [-18.009, 1.308, -6.003], [-12.006, 0.0, -6.003], [-14.007, 1.308, -6.003], [-8.004, 0.0, -6.003], [-10.005, 1.308, -6.003], [-4.002, 0.0, -6.003], [-6.003, 1.308, -6.003], [0.0, 0.0, -6.003], [-2.001, 1.308, -6.003], [-16.008, 4.406, -4.002], [-18.009, 2.857, -4.002], [-12.006, 4.406, -4.002], [-14.007, 2.857, -4.002], [-8.004, 4.406, -4.002], [-10.005, 2.857, -4.002], [-4.002, 4.406, -4.002], [-6.003, 2.857, -4.002], [0.0, 4.406, -4.002], [-2.001, 2.857, -4.002], [-16.008, 0.0, -2.001], [-18.009, 1.308, -2.001], [-12.006, 0.0, -2.001], [-14.007, 1.308, -2.001], [-8.004, 0.0, -2.001], [-10.005, 1.308, -2.001], [-4.002, 0.0, -2.001], [-6.003, 1.308, -2.001], [0.0, 0.0, -2.001], [-2.001, 1.308, -2.001], [-16.008, 4.406, 0.0], [-18.009, 2.857, 0.0], [-12.006, 4.406, 0.0], [-14.007, 2.857, 0.0], [-8.004, 4.406, 0.0], [-10.005, 2.857, 0.0], [-4.002, 4.406, 0.0], [-6.003, 2.857, 0.0], [0.0, 4.406, 0.0], [-2.001, 2.857, 0.0], [-16.008, 0.0, 2.001], [-18.009, 1.308, 2.001], [-12.006, 0.0, 2.001], [-14.007, 1.308, 2.001], [-8.004, 0.0, 2.001], [-10.005, 1.308, 2.001], [-4.002, 0.0, 2.001], [-6.003, 1.308, 2.001], [0.0, 0.0, 2.001], [-2.001, 1.308, 2.001], [-16.008, 4.406, 4.002], [-18.009, 2.857, 4.002], [-12.006, 4.406, 4.002], [-14.007, 2.857, 4.002], [-8.004, 4.406, 4.002], [-10.005, 2.857, 4.002], [-4.002, 4.406, 4.002], [-6.003, 2.857, 4.002], [0.0, 4.406, 4.002], [-2.001, 2.857, 4.002], [-16.008, 0.0, 6.003], [-18.009, 1.308, 6.003], [-12.006, 0.0, 6.003], [-14.007, 1.308, 6.003], [-8.004, 0.0, 6.003], [-10.005, 1.308, 6.003], [-4.002, 0.0, 6.003], [-6.003, 1.308, 6.003], [0.0, 0.0, 6.003], [-2.001, 1.308, 6.003], [-8.02, 4.374, 7.925], [-12.026, 4.406, 7.976], [-3.963, 4.405, 8.012], [-16.022, 4.422, 8.015], [-0.009, 4.412, 8.025], [-5.982, 2.878, 7.999], [-10.039, 2.847, 8.012], [-14.035, 2.856, 8.01], [-18.011, 2.864, 8.021], [-1.98, 2.817, 8.048], [-8.035, 5.688, 9.868], [-12.032, 5.691, 9.981], [-6.007, 1.233, 9.937], [-3.99, 5.707, 10.024], [-16.058, 5.711, 10.047], [-10.025, 1.308, 10.022], [-14.039, 1.284, 10.001], [-19.952, 5.692, 10.058], [-18.012, 1.333, 10.036], [-1.968, 1.304, 10.112], [-8.017, 4.31, 11.764], [-13.902, 2.976, 11.854], [-10.191, 2.991, 11.943], [-6.066, 2.704, 11.97], [-12.07, 4.667, 12.059], [-4.105, 4.384, 12.015], [-16.073, 4.299, 12.016], [-1.956, 3.018, 12.036], [-19.867, 4.499, 12.129], [-18.062, 2.655, 12.221], [-7.813, 0.482, 13.496], [-18.71, 0.385, 14.064], [-5.246, 5.135, 14.393], [-15.657, 5.253, 14.417], [-14.1, 2.111, 14.534], [-1.317, 1.835, 14.532], [-4.346, 2.13, 14.586], [-10.706, 2.529, 14.722], [-9.483, 5.117, 15.128], [-17.432, 2.465, 16.151], [-12.534, 5.245, 16.236], [-7.546, 2.385, 16.213], [-2.458, 5.208, 16.261], [-17.617, 5.324, 16.592], [-14.934, 3.741, 16.649], [-19.884, 0.904, 16.628], [-4.895, 3.715, 16.694], [-7.671, 5.239, 16.71], [-12.566, 2.403, 16.794], [-10.007, 0.893, 16.831], [-2.62, 2.435, 16.84], [-19.976, 3.794, 17.376], [-5.069, 0.892, 17.512], [-15.063, 0.922, 17.547], [-10.064, 3.744, 17.694], [-6.666, 3.81, 18.981], [-1.624, 1.005, 19.0], [-16.655, 3.86, 18.969], [-11.737, 0.942, 19.071], [-3.358, 3.796, 19.07], [-18.337, 0.946, 18.985], [-13.408, 3.783, 19.065], [-8.341, 0.931, 19.048], [-10.066, 3.777, 20.653], [-4.996, 0.951, 20.538], [-20.0, 3.825, 20.458], [-15.062, 0.946, 20.567], [-7.514, 2.37, 21.223], [-2.517, 5.247, 21.214], [-17.518, 2.394, 21.216], [-12.575, 5.228, 21.282], [-5.029, 3.8, 21.31], [-19.994, 0.971, 21.281], [-15.052, 3.821, 21.358], [-10.056, 0.925, 21.335], [-7.516, 5.226, 21.92], [-2.485, 2.391, 21.984], [-17.544, 5.24, 22.05], [-12.583, 2.361, 22.054], [-9.218, 2.348, 23.521], [-4.159, 5.246, 23.538], [-19.14, 2.444, 23.506], [-14.191, 5.286, 23.619], [-5.825, 2.345, 23.496], [-0.848, 5.228, 23.438], [-15.877, 2.384, 23.573], [-10.903, 5.213, 23.548]]}, "structure_relaxed_in_r2scan": {"lattice_angstrom": [[0.0, 5.714, 0.0], [-20.01, 0.0, 0.0], [6.465, 1.412, 42.556]], "species": ["Sn", "Sn", "Sn", "Sn", "V", "V", "V", "V", "V", "V", "V", "V", "Sn", "Sn", "Sn", "Sn", "P", "Sn", "Sn", "Sn", "Sn", "Sn", "Sn", "Sn", "Sn", "In", "P", "In", "P", "P", "P", "In", "In", "In", "P", "P", "P", "Ga", "P", "P", "Ga", "Ga", "P", "Ga", "Ga", "In", "In", "In", "In", "In", "P", "P", "P", "P", "P", "Ga", "P", "Ga", "P", "Ga", "P", "Ga", "P", "Ga", "P", "P", "In", "P", "In", "P", "In", "P", "In", "P", "In", "Ga", "P", "Ga", "P", "Ga", "P", "Ga", "P", "Ga", "P", "P", "In", "P", "In", "P", "In", "P", "In", "P", "In", "Ga", "P", "Ga", "P", "Ga", "P", "Ga", "P", "Ga", "P", "P", "In", "P", "In", "P", "In", "P", "In", "P", "In", "Ga", "P", "Ga", "P", "Ga", "P", "Ga", "P", "Ga", "P", "P", "P", "P", "P", "P", "In", "In", "In", "In", "In", "Ga", "Ga", "P", "Ga", "Ga", "P", "P", "Ga", "P", "P", "P", "In", "In", "In", "P", "P", "P", "In", "P", "In", "Sn", "Sn", "Sn", "Sn", "Sn", "Sn", "Sn", "Sn", "P", "Sn", "Sn", "Sn", "Sn", "V", "V", "V", "V", "V", "V", "V", "V", "Sn", "Sn", "Sn", "Sn", "Sn", "Sn", "Sn", "Sn", "Sn", "Sn", "Sn", "Sn", "Sn", "Sn", "Sn", "Sn", "V", "V", "V", "V", "V", "V", "V", "V", "Sn", "Sn", "Sn", "Sn", "Sn", "Sn", "Sn", "Sn", "Sn", "Sn", "Sn", "Sn"], "cartesian_positions_angstrom": [[-14.107, 3.79, -17.682], [-19.026, 0.918, -17.519], [-9.038, 0.939, -17.516], [-3.915, 3.799, -17.385], [-6.585, 2.463, -16.887], [-13.972, 0.917, -16.867], [-16.533, 2.39, -16.736], [-11.614, 5.316, -16.754], [-8.862, 3.776, -16.709], [-3.914, 0.889, -16.661], [-18.966, 3.725, -16.638], [-1.608, 5.294, -16.606], [-6.436, 5.226, -16.32], [-11.559, 2.461, -16.251], [-16.559, 5.243, -16.092], [-1.41, 2.424, -16.139], [-13.374, 5.117, -15.148], [-14.57, 2.535, -14.722], [-8.292, 2.144, -14.683], [-5.266, 1.944, -14.577], [-18.165, 2.119, -14.525], [-19.658, 5.293, -14.427], [-9.193, 5.152, -14.373], [-2.743, 0.378, -14.048], [-11.768, 0.487, -13.456], [-2.038, 2.646, -12.211], [-3.847, 4.499, -12.11], [-5.93, 2.991, -12.047], [-0.055, 4.305, -12.024], [-8.109, 4.345, -12.056], [-16.04, 4.705, -12.076], [-10.097, 2.692, -11.961], [-14.194, 3.006, -11.941], [-17.869, 3.011, -11.865], [-12.019, 4.317, -11.744], [-5.972, 1.303, -10.115], [-1.989, 1.339, -10.021], [-3.928, 5.701, -10.046], [-18.03, 1.3, -10.018], [-14.019, 1.323, -10.022], [-0.034, 5.71, -10.051], [-7.988, 5.687, -10.036], [-9.998, 1.228, -9.93], [-16.024, 5.701, -9.984], [-12.034, 5.699, -9.851], [-5.978, 2.815, -8.046], [-1.993, 2.876, -8.01], [-18.034, 2.853, -8.013], [-14.04, 2.851, -8.007], [-9.976, 2.88, -7.996], [-4.009, 4.412, -8.026], [-0.004, 4.428, -8.019], [-7.958, 4.4, -8.02], [-16.026, 4.406, -7.983], [-12.018, 4.369, -7.923], [-16.008, 0.0, -6.003], [-18.009, 1.308, -6.003], [-12.006, 0.0, -6.003], [-14.007, 1.308, -6.003], [-8.004, 0.0, -6.003], [-10.005, 1.308, -6.003], [-4.002, 0.0, -6.003], [-6.003, 1.308, -6.003], [0.0, 0.0, -6.003], [-2.001, 1.308, -6.003], [-16.008, 4.406, -4.002], [-18.009, 2.857, -4.002], [-12.006, 4.406, -4.002], [-14.007, 2.857, -4.002], [-8.004, 4.406, -4.002], [-10.005, 2.857, -4.002], [-4.002, 4.406, -4.002], [-6.003, 2.857, -4.002], [0.0, 4.406, -4.002], [-2.001, 2.857, -4.002], [-16.008, 0.0, -2.001], [-18.009, 1.308, -2.001], [-12.006, 0.0, -2.001], [-14.007, 1.308, -2.001], [-8.004, 0.0, -2.001], [-10.005, 1.308, -2.001], [-4.002, 0.0, -2.001], [-6.003, 1.308, -2.001], [0.0, 0.0, -2.001], [-2.001, 1.308, -2.001], [-16.008, 4.406, 0.0], [-18.009, 2.857, 0.0], [-12.006, 4.406, 0.0], [-14.007, 2.857, 0.0], [-8.004, 4.406, 0.0], [-10.005, 2.857, 0.0], [-4.002, 4.406, 0.0], [-6.003, 2.857, 0.0], [0.0, 4.406, 0.0], [-2.001, 2.857, 0.0], [-16.008, 0.0, 2.001], [-18.009, 1.308, 2.001], [-12.006, 0.0, 2.001], [-14.007, 1.308, 2.001], [-8.004, 0.0, 2.001], [-10.005, 1.308, 2.001], [-4.002, 0.0, 2.001], [-6.003, 1.308, 2.001], [0.0, 0.0, 2.001], [-2.001, 1.308, 2.001], [-16.008, 4.406, 4.002], [-18.009, 2.857, 4.002], [-12.006, 4.406, 4.002], [-14.007, 2.857, 4.002], [-8.004, 4.406, 4.002], [-10.005, 2.857, 4.002], [-4.002, 4.406, 4.002], [-6.003, 2.857, 4.002], [0.0, 4.406, 4.002], [-2.001, 2.857, 4.002], [-16.008, 0.0, 6.003], [-18.009, 1.308, 6.003], [-12.006, 0.0, 6.003], [-14.007, 1.308, 6.003], [-8.004, 0.0, 6.003], [-10.005, 1.308, 6.003], [-4.002, 0.0, 6.003], [-6.003, 1.308, 6.003], [0.0, 0.0, 6.003], [-2.001, 1.308, 6.003], [-8.021, 4.365, 7.922], [-12.029, 4.402, 7.981], [-3.961, 4.396, 8.015], [-16.014, 4.426, 8.02], [-0.008, 4.41, 8.023], [-5.98, 2.875, 7.999], [-10.043, 2.846, 8.011], [-14.036, 2.849, 8.016], [-18.003, 2.873, 8.011], [-1.978, 2.816, 8.042], [-8.041, 5.686, 9.855], [-12.03, 5.69, 9.984], [-6.005, 1.217, 9.929], [-3.99, 5.686, 10.027], [-16.046, 5.705, 10.053], [-10.025, 1.313, 10.024], [-14.032, 1.295, 10.022], [-19.939, 5.697, 10.042], [-18.0, 1.335, 10.019], [-1.974, 1.299, 10.103], [-8.03, 4.295, 11.745], [-13.876, 3.002, 11.877], [-10.206, 2.987, 11.948], [-6.094, 2.682, 11.957], [-12.045, 4.696, 12.076], [-4.111, 4.343, 12.038], [-16.068, 4.305, 12.03], [-1.934, 2.99, 12.028], [-19.861, 4.494, 12.104], [-18.05, 2.645, 12.206], [-7.805, 0.473, 13.452], [-18.754, 0.375, 14.037], [-5.222, 5.134, 14.346], [-15.654, 5.292, 14.437], [-14.166, 2.122, 14.543], [-1.291, 1.914, 14.548], [-4.329, 2.128, 14.635], [-10.621, 2.522, 14.734], [-9.419, 5.101, 15.142], [-17.431, 2.411, 16.143], [-12.58, 5.243, 16.157], [-7.586, 2.441, 16.224], [-2.457, 5.202, 16.27], [-17.627, 5.283, 16.595], [-14.981, 3.717, 16.659], [-19.937, 0.873, 16.636], [-4.899, 3.75, 16.67], [-7.674, 5.308, 16.755], [-12.56, 2.39, 16.773], [-9.997, 0.896, 16.878], [-2.63, 2.445, 16.842], [-19.952, 3.78, 17.36], [-5.07, 0.91, 17.466], [-15.051, 0.909, 17.561], [-10.114, 3.778, 17.69], [-6.678, 3.859, 18.995], [-1.62, 1.002, 19.001], [-16.678, 3.824, 18.966], [-11.778, 0.942, 19.074], [-3.332, 3.798, 19.077], [-18.34, 0.911, 18.97], [-13.415, 3.78, 19.056], [-8.287, 0.954, 19.092], [-10.057, 3.792, 20.66], [-4.982, 0.964, 20.523], [-19.988, 3.807, 20.429], [-15.061, 0.946, 20.538], [-7.486, 2.396, 21.258], [-2.5, 5.251, 21.226], [-17.524, 2.382, 21.215], [-12.574, 5.232, 21.289], [-5.0, 3.824, 21.285], [-19.982, 0.962, 21.275], [-15.069, 3.813, 21.343], [-10.073, 0.931, 21.32], [-7.498, 5.24, 21.936], [-2.474, 2.391, 22.005], [-17.536, 5.239, 22.038], [-12.587, 2.364, 22.062], [-9.271, 2.339, 23.523], [-4.163, 5.288, 23.533], [-19.155, 2.424, 23.504], [-14.206, 5.264, 23.604], [-5.764, 2.354, 23.469], [-0.825, 5.216, 23.422], [-15.879, 2.361, 23.575], [-10.907, 5.202, 23.556]]}}, {"contact_face": "(001)", "contact_strains_percent": [5.6, 4.4], "area_angstrom2": 114.3, "formula": "Ga30In35P66Sn72V32", "electron_barrier_eV": 1.0, "hole_barrier_eV": 0.73, "interface_energy_J_per_m2": 0.82, "k_mesh": [6, 2, 1], "largest_force_eV_per_angstrom": 0.081, "relaxation_settled": true, "thickest_mixed_layer_angstrom": 0.0, "contact_atoms": 104, "contact_atoms_over_3.6_angstrom_from_the_semiconductors": 87, "structure_from_the_learned_potential": {"lattice_angstrom": [[0.0, 5.714, 0.0], [-20.01, 0.0, 0.0], [-6.91, -0.175, 46.845]], "species": ["Sn", "Sn", "Sn", "Sn", "V", "V", "V", "V", "V", "V", "V", "V", "Sn", "Sn", "Sn", "Sn", "Sn", "Sn", "Sn", "Sn", "Sn", "Sn", "Sn", "Sn", "In", "In", "P", "In", "P", "P", "P", "P", "In", "In", "P", "P", "Ga", "P", "Ga", "P", "P", "Ga", "Ga", "Ga", "In", "In", "In", "In", "In", "P", "P", "P", "P", "P", "Ga", "P", "Ga", "P", "Ga", "P", "Ga", "P", "Ga", "P", "P", "In", "P", "In", "P", "In", "P", "In", "P", "In", "Ga", "P", "Ga", "P", "Ga", "P", "Ga", "P", "Ga", "P", "P", "In", "P", "In", "P", "In", "P", "In", "P", "In", "Ga", "P", "Ga", "P", "Ga", "P", "Ga", "P", "Ga", "P", "P", "In", "P", "In", "P", "In", "P", "In", "P", "In", "Ga", "P", "Ga", "P", "Ga", "P", "Ga", "P", "Ga", "P", "P", "P", "P", "P", "P", "In", "In", "In", "In", "In", "Ga", "P", "P", "Ga", "Ga", "Ga", "Ga", "P", "P", "P", "P", "In", "In", "P", "P", "P", "In", "P", "In", "In", "P", "Sn", "Sn", "Sn", "Sn", "Sn", "Sn", "Sn", "Sn", "Sn", "Sn", "Sn", "Sn", "V", "V", "V", "V", "V", "V", "V", "V", "Sn", "Sn", "Sn", "Sn", "Sn", "Sn", "Sn", "Sn", "Sn", "Sn", "Sn", "Sn", "Sn", "Sn", "Sn", "Sn", "V", "V", "V", "V", "V", "V", "V", "V", "Sn", "Sn", "Sn", "Sn", "Sn", "Sn", "Sn", "Sn", "Sn", "Sn", "Sn", "Sn", "Sn", "Sn", "Sn", "Sn", "V", "V", "V", "V", "V", "V", "V", "V", "Sn", "Sn", "Sn", "Sn", "Sn", "Sn", "Sn", "Sn", "Sn", "Sn", "Sn", "Sn"], "cartesian_positions_angstrom": [[-15.574, 0.919, -17.47], [-5.532, 0.849, -17.348], [-0.567, 3.773, -17.284], [-10.583, 3.757, -17.146], [-17.985, 2.427, -16.743], [-0.652, 0.87, -16.622], [-15.762, 3.732, -16.656], [-5.655, 3.672, -16.527], [-7.953, 2.333, -16.496], [-10.81, 0.825, -16.491], [-2.879, 5.284, -16.422], [-13.08, 5.309, -16.43], [-13.162, 2.493, -16.076], [-18.096, 5.222, -16.164], [-3.077, 2.426, -15.997], [-8.077, 5.132, -15.962], [-16.251, 2.113, -14.538], [-19.231, 1.856, -14.471], [-6.249, 2.048, -14.359], [-9.439, 1.758, -14.303], [-15.175, 5.178, -14.382], [-4.747, 5.194, -14.315], [-1.681, 0.323, -13.967], [-12.249, 0.393, -13.906], [-13.669, 2.56, -12.216], [-2.048, 2.666, -12.15], [-0.192, 4.482, -12.137], [-18.098, 2.981, -12.043], [-15.79, 4.203, -12.029], [-7.975, 4.745, -12.052], [-4.017, 4.339, -11.952], [-11.956, 4.447, -11.922], [-9.828, 3.079, -11.849], [-6.166, 3.024, -11.74], [-18.009, 1.256, -10.14], [-13.968, 1.294, -10.025], [-15.94, 5.684, -10.086], [-2.006, 1.321, -9.991], [-0.058, 5.67, -10.06], [-10.009, 1.356, -9.981], [-6.002, 1.304, -9.933], [-3.985, 5.735, -9.996], [-8.017, 5.749, -9.953], [-11.988, 5.718, -9.927], [-18.002, 2.798, -8.073], [-14.022, 2.865, -8.026], [-1.99, 2.876, -8.002], [-10.0, 2.875, -7.974], [-5.991, 2.886, -7.968], [-16.027, 4.412, -8.043], [-19.981, 4.401, -8.026], [-3.992, 4.422, -7.996], [-8.005, 4.418, -7.977], [-12.006, 4.4, -7.965], [-16.008, 0.0, -6.003], [-18.009, 1.308, -6.003], [-12.006, 0.0, -6.003], [-14.007, 1.308, -6.003], [-8.004, 0.0, -6.003], [-10.005, 1.308, -6.003], [-4.002, 0.0, -6.003], [-6.003, 1.308, -6.003], [0.0, 0.0, -6.003], [-2.001, 1.308, -6.003], [-16.008, 4.406, -4.002], [-18.009, 2.857, -4.002], [-12.006, 4.406, -4.002], [-14.007, 2.857, -4.002], [-8.004, 4.406, -4.002], [-10.005, 2.857, -4.002], [-4.002, 4.406, -4.002], [-6.003, 2.857, -4.002], [0.0, 4.406, -4.002], [-2.001, 2.857, -4.002], [-16.008, 0.0, -2.001], [-18.009, 1.308, -2.001], [-12.006, 0.0, -2.001], [-14.007, 1.308, -2.001], [-8.004, 0.0, -2.001], [-10.005, 1.308, -2.001], [-4.002, 0.0, -2.001], [-6.003, 1.308, -2.001], [0.0, 0.0, -2.001], [-2.001, 1.308, -2.001], [-16.008, 4.406, 0.0], [-18.009, 2.857, 0.0], [-12.006, 4.406, 0.0], [-14.007, 2.857, 0.0], [-8.004, 4.406, 0.0], [-10.005, 2.857, 0.0], [-4.002, 4.406, 0.0], [-6.003, 2.857, 0.0], [0.0, 4.406, 0.0], [-2.001, 2.857, 0.0], [-16.008, 0.0, 2.001], [-18.009, 1.308, 2.001], [-12.006, 0.0, 2.001], [-14.007, 1.308, 2.001], [-8.004, 0.0, 2.001], [-10.005, 1.308, 2.001], [-4.002, 0.0, 2.001], [-6.003, 1.308, 2.001], [0.0, 0.0, 2.001], [-2.001, 1.308, 2.001], [-16.008, 4.406, 4.002], [-18.009, 2.857, 4.002], [-12.006, 4.406, 4.002], [-14.007, 2.857, 4.002], [-8.004, 4.406, 4.002], [-10.005, 2.857, 4.002], [-4.002, 4.406, 4.002], [-6.003, 2.857, 4.002], [0.0, 4.406, 4.002], [-2.001, 2.857, 4.002], [-16.008, 0.0, 6.003], [-18.009, 1.308, 6.003], [-12.006, 0.0, 6.003], [-14.007, 1.308, 6.003], [-8.004, 0.0, 6.003], [-10.005, 1.308, 6.003], [-4.002, 0.0, 6.003], [-6.003, 1.308, 6.003], [0.0, 0.0, 6.003], [-2.001, 1.308, 6.003], [-20.012, 4.328, 7.864], [-4.037, 4.393, 7.995], [-15.978, 4.395, 7.994], [-8.009, 4.433, 8.031], [-12.008, 4.433, 8.03], [-17.973, 2.851, 7.992], [-2.04, 2.851, 7.992], [-6.034, 2.836, 8.035], [-13.983, 2.836, 8.038], [-10.01, 2.862, 8.066], [-20.013, 5.61, 9.799], [-18.028, 1.211, 9.917], [-1.987, 1.211, 9.918], [-4.004, 5.688, 9.997], [-16.014, 5.683, 10.001], [-8.041, 5.754, 10.04], [-11.988, 5.753, 10.041], [-5.994, 1.32, 10.086], [-14.029, 1.326, 10.093], [-10.015, 1.352, 10.139], [-20.015, 4.084, 11.596], [-2.141, 2.671, 11.945], [-17.879, 2.675, 11.939], [-8.059, 4.345, 11.955], [-11.967, 4.342, 11.957], [-16.154, 4.582, 12.075], [-5.882, 3.016, 12.014], [-3.875, 4.575, 12.066], [-14.151, 3.026, 12.022], [-10.017, 2.65, 12.382], [-20.028, 5.678, 13.068], [-8.489, 5.203, 14.344], [-11.535, 5.202, 14.344], [-18.006, 5.02, 14.465], [-2.05, 5.009, 14.437], [-16.752, 2.06, 14.529], [-3.287, 2.068, 14.54], [-13.58, 2.107, 14.631], [-6.475, 2.117, 14.626], [-10.023, 2.353, 15.606], [-5.044, 4.977, 16.216], [-20.028, 2.122, 16.234], [-15.011, 4.981, 16.225], [-7.534, 3.757, 16.597], [-12.539, 0.607, 16.606], [-17.528, 3.624, 16.716], [-12.531, 3.752, 16.658], [-7.52, 0.634, 16.651], [-2.526, 0.602, 16.746], [-2.523, 3.675, 16.766], [-17.522, 0.646, 16.8], [-20.018, 4.981, 17.459], [-10.025, 5.065, 17.415], [-5.019, 2.129, 17.535], [-15.022, 2.131, 17.555], [-13.318, 5.015, 19.035], [-8.396, 2.223, 18.87], [-3.366, 5.0, 19.071], [-18.329, 2.144, 19.032], [-11.68, 2.14, 18.843], [-6.759, 5.037, 18.976], [-1.722, 2.161, 18.972], [-16.702, 5.008, 19.037], [-10.016, 4.989, 20.473], [-5.04, 2.131, 20.538], [-19.989, 4.975, 20.538], [-14.968, 2.124, 20.568], [-10.117, 2.104, 21.137], [-5.132, 4.961, 21.188], [-20.096, 2.093, 21.197], [-15.076, 4.95, 21.225], [-12.405, 0.778, 21.279], [-7.45, 3.625, 21.265], [-2.397, 0.77, 21.297], [-17.394, 3.603, 21.322], [-12.504, 3.596, 21.959], [-7.571, 0.751, 21.92], [-2.51, 3.596, 21.948], [-17.511, 0.726, 21.989], [-9.174, 3.55, 23.432], [-4.148, 0.71, 23.412], [-19.124, 3.535, 23.469], [-14.137, 0.684, 23.48], [-10.803, 0.734, 23.526], [-5.839, 3.581, 23.511], [-0.764, 0.715, 23.535], [-15.795, 3.574, 23.586], [-12.534, 3.579, 25.04], [-7.554, 0.747, 24.996], [-2.508, 3.596, 24.986], [-17.519, 0.722, 25.067], [-10.011, 4.897, 25.702], [-5.007, 2.055, 25.648], [-19.988, 4.894, 25.708], [-14.999, 2.019, 25.751], [-10.019, 2.29, 25.804], [-5.022, 5.152, 25.731], [-20.003, 2.283, 25.81], [-15.011, 5.126, 25.85], [-12.474, 0.72, 26.485], [-7.488, 3.611, 26.468], [-2.478, 0.741, 26.39], [-17.48, 3.576, 26.565], [-10.855, 3.651, 28.08], [-5.916, 0.767, 27.95], [-0.885, 3.671, 28.028], [-15.896, 0.742, 28.117], [-9.201, 0.736, 27.968], [-4.179, 3.639, 27.84], [-19.207, 0.721, 27.99], [-14.183, 3.567, 28.002]]}, "structure_relaxed_in_r2scan": {"lattice_angstrom": [[0.0, 5.714, 0.0], [-20.01, 0.0, 0.0], [-6.941, -0.116, 46.781]], "species": ["Sn", "Sn", "Sn", "Sn", "V", "V", "V", "V", "V", "V", "V", "V", "Sn", "Sn", "Sn", "Sn", "Sn", "Sn", "Sn", "Sn", "Sn", "Sn", "Sn", "Sn", "In", "In", "P", "In", "P", "P", "P", "P", "In", "In", "P", "P", "Ga", "P", "Ga", "P", "P", "Ga", "Ga", "Ga", "In", "In", "In", "In", "In", "P", "P", "P", "P", "P", "Ga", "P", "Ga", "P", "Ga", "P", "Ga", "P", "Ga", "P", "P", "In", "P", "In", "P", "In", "P", "In", "P", "In", "Ga", "P", "Ga", "P", "Ga", "P", "Ga", "P", "Ga", "P", "P", "In", "P", "In", "P", "In", "P", "In", "P", "In", "Ga", "P", "Ga", "P", "Ga", "P", "Ga", "P", "Ga", "P", "P", "In", "P", "In", "P", "In", "P", "In", "P", "In", "Ga", "P", "Ga", "P", "Ga", "P", "Ga", "P", "Ga", "P", "P", "P", "P", "P", "P", "In", "In", "In", "In", "In", "Ga", "P", "P", "Ga", "Ga", "Ga", "Ga", "P", "P", "P", "P", "In", "In", "P", "P", "P", "In", "P", "In", "In", "P", "Sn", "Sn", "Sn", "Sn", "Sn", "Sn", "Sn", "Sn", "Sn", "Sn", "Sn", "Sn", "V", "V", "V", "V", "V", "V", "V", "V", "Sn", "Sn", "Sn", "Sn", "Sn", "Sn", "Sn", "Sn", "Sn", "Sn", "Sn", "Sn", "Sn", "Sn", "Sn", "Sn", "V", "V", "V", "V", "V", "V", "V", "V", "Sn", "Sn", "Sn", "Sn", "Sn", "Sn", "Sn", "Sn", "Sn", "Sn", "Sn", "Sn", "Sn", "Sn", "Sn", "Sn", "V", "V", "V", "V", "V", "V", "V", "V", "Sn", "Sn", "Sn", "Sn", "Sn", "Sn", "Sn", "Sn", "Sn", "Sn", "Sn", "Sn"], "cartesian_positions_angstrom": [[-15.534, 0.803, -17.453], [-5.506, 0.719, -17.372], [-0.556, 3.634, -17.248], [-10.542, 3.643, -17.136], [-17.968, 2.26, -16.762], [-0.522, 0.747, -16.629], [-15.711, 3.62, -16.639], [-5.604, 3.521, -16.502], [-7.919, 2.154, -16.478], [-10.72, 0.678, -16.506], [-2.833, 5.149, -16.42], [-13.054, 5.182, -16.41], [-13.098, 2.383, -16.042], [-18.064, 5.042, -16.154], [-3.073, 2.272, -15.984], [-7.979, 4.981, -15.868], [-16.175, 1.998, -14.576], [-19.18, 1.808, -14.45], [-6.24, 1.928, -14.315], [-9.496, 1.848, -14.328], [-15.168, 5.048, -14.38], [-4.764, 5.151, -14.347], [-1.622, 0.243, -13.944], [-12.187, 0.276, -13.902], [-13.662, 2.455, -12.255], [-2.056, 2.607, -12.142], [-0.204, 4.444, -12.1], [-18.095, 2.945, -12.041], [-15.786, 4.138, -12.025], [-7.996, 4.771, -12.059], [-4.014, 4.3, -11.972], [-11.992, 4.393, -11.885], [-9.829, 3.084, -11.835], [-6.199, 3.035, -11.76], [-18.014, 1.237, -10.128], [-13.991, 1.274, -10.016], [-15.95, 5.642, -10.087], [-2.028, 1.3, -9.969], [-0.078, 5.668, -10.039], [-10.024, 1.357, -9.975], [-6.008, 1.305, -9.952], [-4.003, 5.703, -10.015], [-8.026, 5.753, -9.958], [-12.002, 5.712, -9.918], [-18.005, 2.791, -8.07], [-14.024, 2.86, -8.027], [-2.002, 2.876, -7.999], [-9.998, 2.875, -7.974], [-5.994, 2.875, -7.979], [-16.031, 4.398, -8.032], [-19.987, 4.389, -8.017], [-4.001, 4.418, -7.997], [-8.004, 4.415, -7.98], [-12.009, 4.392, -7.959], [-16.008, 0.0, -6.003], [-18.009, 1.308, -6.003], [-12.006, 0.0, -6.003], [-14.007, 1.308, -6.003], [-8.004, 0.0, -6.003], [-10.005, 1.308, -6.003], [-4.002, 0.0, -6.003], [-6.003, 1.308, -6.003], [0.0, 0.0, -6.003], [-2.001, 1.308, -6.003], [-16.008, 4.406, -4.002], [-18.009, 2.857, -4.002], [-12.006, 4.406, -4.002], [-14.007, 2.857, -4.002], [-8.004, 4.406, -4.002], [-10.005, 2.857, -4.002], [-4.002, 4.406, -4.002], [-6.003, 2.857, -4.002], [0.0, 4.406, -4.002], [-2.001, 2.857, -4.002], [-16.008, 0.0, -2.001], [-18.009, 1.308, -2.001], [-12.006, 0.0, -2.001], [-14.007, 1.308, -2.001], [-8.004, 0.0, -2.001], [-10.005, 1.308, -2.001], [-4.002, 0.0, -2.001], [-6.003, 1.308, -2.001], [0.0, 0.0, -2.001], [-2.001, 1.308, -2.001], [-16.008, 4.406, 0.0], [-18.009, 2.857, 0.0], [-12.006, 4.406, 0.0], [-14.007, 2.857, 0.0], [-8.004, 4.406, 0.0], [-10.005, 2.857, 0.0], [-4.002, 4.406, 0.0], [-6.003, 2.857, 0.0], [0.0, 4.406, 0.0], [-2.001, 2.857, 0.0], [-16.008, 0.0, 2.001], [-18.009, 1.308, 2.001], [-12.006, 0.0, 2.001], [-14.007, 1.308, 2.001], [-8.004, 0.0, 2.001], [-10.005, 1.308, 2.001], [-4.002, 0.0, 2.001], [-6.003, 1.308, 2.001], [0.0, 0.0, 2.001], [-2.001, 1.308, 2.001], [-16.008, 4.406, 4.002], [-18.009, 2.857, 4.002], [-12.006, 4.406, 4.002], [-14.007, 2.857, 4.002], [-8.004, 4.406, 4.002], [-10.005, 2.857, 4.002], [-4.002, 4.406, 4.002], [-6.003, 2.857, 4.002], [0.0, 4.406, 4.002], [-2.001, 2.857, 4.002], [-16.008, 0.0, 6.003], [-18.009, 1.308, 6.003], [-12.006, 0.0, 6.003], [-14.007, 1.308, 6.003], [-8.004, 0.0, 6.003], [-10.005, 1.308, 6.003], [-4.002, 0.0, 6.003], [-6.003, 1.308, 6.003], [0.0, 0.0, 6.003], [-2.001, 1.308, 6.003], [-20.017, 4.328, 7.872], [-4.04, 4.393, 8.001], [-15.971, 4.397, 8.008], [-8.006, 4.433, 8.029], [-12.017, 4.437, 8.034], [-17.972, 2.863, 7.984], [-2.045, 2.852, 7.987], [-6.037, 2.835, 8.035], [-13.979, 2.83, 8.044], [-10.011, 2.869, 8.06], [-20.016, 5.601, 9.81], [-18.036, 1.211, 9.897], [-1.989, 1.21, 9.91], [-4.012, 5.692, 10.002], [-16.014, 5.708, 10.004], [-8.035, 5.749, 10.042], [-11.987, 5.75, 10.051], [-5.989, 1.334, 10.094], [-14.034, 1.343, 10.118], [-10.011, 1.348, 10.115], [-20.004, 4.09, 11.631], [-2.177, 2.726, 11.876], [-17.859, 2.67, 11.898], [-8.049, 4.336, 11.954], [-11.969, 4.346, 11.973], [-16.178, 4.602, 12.096], [-5.863, 3.032, 12.015], [-3.872, 4.626, 12.107], [-14.153, 3.038, 12.057], [-10.006, 2.618, 12.377], [-19.983, 5.719, 13.076], [-8.491, 5.122, 14.371], [-11.457, 5.129, 14.386], [-17.893, 5.01, 14.376], [-1.955, 4.95, 14.476], [-16.792, 2.044, 14.495], [-3.196, 1.992, 14.46], [-13.46, 2.096, 14.648], [-6.531, 2.068, 14.601], [-9.986, 2.28, 15.499], [-5.004, 4.944, 16.11], [-19.966, 2.102, 16.159], [-14.934, 4.967, 16.158], [-7.491, 3.693, 16.612], [-12.467, 0.609, 16.635], [-17.47, 3.628, 16.68], [-12.463, 3.71, 16.66], [-7.485, 0.606, 16.643], [-2.494, 0.679, 16.739], [-2.488, 3.51, 16.713], [-17.449, 0.584, 16.75], [-19.979, 4.968, 17.407], [-9.973, 5.03, 17.447], [-4.996, 2.103, 17.496], [-14.96, 2.117, 17.53], [-13.26, 4.958, 18.997], [-8.368, 2.161, 18.848], [-3.316, 4.921, 18.987], [-18.273, 2.102, 18.971], [-11.594, 2.102, 18.862], [-6.696, 4.99, 18.966], [-1.634, 2.117, 18.99], [-16.659, 4.994, 19.041], [-9.989, 4.971, 20.447], [-4.991, 2.102, 20.494], [-19.957, 4.967, 20.491], [-14.978, 2.1, 20.533], [-9.98, 2.121, 21.16], [-4.985, 4.962, 21.151], [-19.958, 2.116, 21.187], [-14.958, 4.97, 21.196], [-12.489, 0.683, 21.287], [-7.52, 3.532, 21.255], [-2.481, 0.667, 21.253], [-17.485, 3.529, 21.286], [-12.465, 3.531, 21.846], [-7.517, 0.684, 21.821], [-2.468, 3.535, 21.876], [-17.49, 0.676, 21.962], [-9.166, 3.544, 23.455], [-4.137, 0.683, 23.417], [-19.128, 3.544, 23.486], [-14.154, 0.661, 23.494], [-10.834, 0.662, 23.452], [-5.864, 3.504, 23.425], [-0.806, 0.654, 23.448], [-15.84, 3.508, 23.501], [-12.514, 3.504, 25.057], [-7.523, 0.661, 24.99], [-2.475, 3.54, 24.938], [-17.496, 0.66, 25.027], [-10.01, 4.954, 25.668], [-4.998, 2.093, 25.615], [-19.991, 4.977, 25.691], [-15.0, 2.068, 25.713], [-10.004, 2.083, 25.721], [-4.997, 4.954, 25.645], [-19.991, 2.098, 25.732], [-14.997, 4.934, 25.766], [-12.494, 0.645, 26.483], [-7.496, 3.533, 26.461], [-2.501, 0.68, 26.367], [-17.496, 3.524, 26.534], [-10.818, 3.542, 28.01], [-5.881, 0.634, 27.854], [-0.852, 3.59, 27.962], [-15.846, 0.635, 28.04], [-9.174, 0.666, 27.963], [-4.084, 3.555, 27.797], [-19.175, 0.686, 27.984], [-14.161, 3.482, 27.99]]}}, {"contact_face": "(011)", "contact_strains_percent": [3.8, -4.2], "area_angstrom2": 114.3, "formula": "Ga30In35P65Sn56V26", "electron_barrier_eV": 0.77, "hole_barrier_eV": 0.96, "interface_energy_J_per_m2": 0.9, "k_mesh": [6, 2, 1], "largest_force_eV_per_angstrom": 0.095, "relaxation_settled": true, "thickest_mixed_layer_angstrom": 0.0, "contact_atoms": 82, "contact_atoms_over_3.6_angstrom_from_the_semiconductors": 60, "structure_from_the_learned_potential": {"lattice_angstrom": [[0.0, 5.714, 0.0], [-20.01, 0.0, 0.0], [2.321, -0.019, 41.432]], "species": ["Sn", "Sn", "Sn", "Sn", "V", "V", "V", "V", "Sn", "Sn", "Sn", "Sn", "Sn", "Sn", "Sn", "V", "V", "V", "Sn", "Sn", "Sn", "Sn", "Sn", "V", "P", "P", "In", "In", "In", "In", "In", "P", "P", "P", "P", "P", "P", "P", "P", "Ga", "Ga", "Ga", "Ga", "Ga", "In", "In", "In", "In", "In", "P", "P", "P", "P", "P", "Ga", "P", "Ga", "P", "Ga", "P", "Ga", "P", "Ga", "P", "P", "In", "P", "In", "P", "In", "P", "In", "P", "In", "Ga", "P", "Ga", "P", "Ga", "P", "Ga", "P", "Ga", "P", "P", "In", "P", "In", "P", "In", "P", "In", "P", "In", "Ga", "P", "Ga", "P", "Ga", "P", "Ga", "P", "Ga", "P", "P", "In", "P", "In", "P", "In", "P", "In", "P", "In", "Ga", "P", "Ga", "P", "Ga", "P", "Ga", "P", "Ga", "P", "P", "P", "P", "P", "P", "In", "In", "In", "In", "In", "Ga", "Ga", "P", "Ga", "P", "Ga", "Ga", "P", "P", "P", "In", "P", "P", "In", "In", "P", "P", "In", "In", "P", "Sn", "Sn", "Sn", "V", "Sn", "V", "Sn", "Sn", "Sn", "Sn", "Sn", "Sn", "Sn", "Sn", "V", "V", "V", "V", "Sn", "Sn", "Sn", "Sn", "Sn", "Sn", "Sn", "Sn", "V", "V", "V", "V", "Sn", "Sn", "Sn", "Sn", "Sn", "Sn", "Sn", "Sn", "V", "V", "V", "V", "Sn", "Sn", "Sn", "Sn", "Sn", "Sn", "Sn", "Sn", "V", "V", "V", "V", "Sn", "Sn", "Sn", "Sn"], "cartesian_positions_angstrom": [[-10.781, 1.194, -17.0], [-0.724, 1.113, -17.036], [-15.768, 5.338, -16.99], [-5.766, 5.389, -16.964], [-3.035, 5.465, -16.654], [-13.069, 5.446, -16.619], [-18.031, 0.995, -16.579], [-8.053, 1.078, -16.482], [-13.479, 2.695, -16.279], [-3.781, 2.605, -16.249], [-18.838, 3.922, -16.227], [-8.809, 3.932, -16.162], [-1.482, 3.945, -14.904], [-6.408, 2.617, -14.838], [-16.62, 2.578, -14.853], [-1.992, 1.008, -14.551], [-7.199, 5.514, -14.5], [-16.923, 5.412, -14.493], [-11.573, 4.953, -14.403], [-14.296, 0.72, -14.198], [-9.503, 1.227, -14.136], [-4.484, 5.892, -14.033], [-19.344, 0.695, -13.843], [-1.917, 5.554, -12.514], [-7.912, 4.681, -12.195], [-16.097, 4.52, -12.208], [-2.048, 2.623, -12.222], [-14.108, 2.79, -12.147], [-18.043, 2.786, -12.128], [-6.076, 2.892, -12.017], [-9.861, 2.981, -11.988], [-12.04, 4.287, -11.957], [-3.93, 4.388, -11.816], [-0.03, 4.405, -11.785], [-14.039, 1.318, -10.053], [-9.988, 1.336, -10.03], [-17.993, 1.327, -10.02], [-5.974, 1.332, -10.013], [-1.981, 1.216, -10.028], [-16.019, 5.69, -10.089], [-7.99, 5.757, -10.06], [-12.022, 5.757, -10.044], [-4.018, 5.705, -9.848], [-19.942, 5.703, -9.824], [-14.005, 2.853, -8.027], [-10.014, 2.867, -8.008], [-1.991, 2.85, -8.02], [-17.945, 2.85, -8.003], [-6.045, 2.863, -7.994], [-8.013, 4.435, -8.045], [-15.989, 4.431, -8.038], [-12.009, 4.429, -8.032], [-4.012, 4.364, -7.937], [-19.982, 4.354, -7.923], [-16.008, 0.0, -6.003], [-18.009, 1.308, -6.003], [-12.006, 0.0, -6.003], [-14.007, 1.308, -6.003], [-8.004, 0.0, -6.003], [-10.005, 1.308, -6.003], [-4.002, 0.0, -6.003], [-6.003, 1.308, -6.003], [0.0, 0.0, -6.003], [-2.001, 1.308, -6.003], [-16.008, 4.406, -4.002], [-18.009, 2.857, -4.002], [-12.006, 4.406, -4.002], [-14.007, 2.857, -4.002], [-8.004, 4.406, -4.002], [-10.005, 2.857, -4.002], [-4.002, 4.406, -4.002], [-6.003, 2.857, -4.002], [0.0, 4.406, -4.002], [-2.001, 2.857, -4.002], [-16.008, 0.0, -2.001], [-18.009, 1.308, -2.001], [-12.006, 0.0, -2.001], [-14.007, 1.308, -2.001], [-8.004, 0.0, -2.001], [-10.005, 1.308, -2.001], [-4.002, 0.0, -2.001], [-6.003, 1.308, -2.001], [0.0, 0.0, -2.001], [-2.001, 1.308, -2.001], [-16.008, 4.406, 0.0], [-18.009, 2.857, 0.0], [-12.006, 4.406, 0.0], [-14.007, 2.857, 0.0], [-8.004, 4.406, 0.0], [-10.005, 2.857, 0.0], [-4.002, 4.406, 0.0], [-6.003, 2.857, 0.0], [0.0, 4.406, 0.0], [-2.001, 2.857, 0.0], [-16.008, 0.0, 2.001], [-18.009, 1.308, 2.001], [-12.006, 0.0, 2.001], [-14.007, 1.308, 2.001], [-8.004, 0.0, 2.001], [-10.005, 1.308, 2.001], [-4.002, 0.0, 2.001], [-6.003, 1.308, 2.001], [0.0, 0.0, 2.001], [-2.001, 1.308, 2.001], [-16.008, 4.406, 4.002], [-18.009, 2.857, 4.002], [-12.006, 4.406, 4.002], [-14.007, 2.857, 4.002], [-8.004, 4.406, 4.002], [-10.005, 2.857, 4.002], [-4.002, 4.406, 4.002], [-6.003, 2.857, 4.002], [0.0, 4.406, 4.002], [-2.001, 2.857, 4.002], [-16.008, 0.0, 6.003], [-18.009, 1.308, 6.003], [-12.006, 0.0, 6.003], [-14.007, 1.308, 6.003], [-8.004, 0.0, 6.003], [-10.005, 1.308, 6.003], [-4.002, 0.0, 6.003], [-6.003, 1.308, 6.003], [0.0, 0.0, 6.003], [-2.001, 1.308, 6.003], [-0.006, 4.403, 7.974], [-4.017, 4.403, 8.004], [-16.005, 4.416, 8.012], [-11.991, 4.415, 8.025], [-8.022, 4.401, 8.038], [-6.02, 2.871, 7.968], [-2.024, 2.866, 7.99], [-13.984, 2.87, 8.004], [-18.016, 2.863, 8.009], [-10.004, 2.837, 8.009], [-0.07, 5.728, 9.93], [-16.019, 5.824, 9.927], [-6.023, 1.204, 9.9], [-3.991, 5.662, 10.032], [-2.05, 1.306, 9.97], [-11.958, 5.672, 10.065], [-8.021, 5.65, 10.092], [-9.978, 1.298, 10.024], [-13.964, 1.315, 10.029], [-18.055, 1.345, 10.059], [-6.024, 2.773, 11.776], [-0.158, 4.453, 11.895], [-16.007, 4.54, 11.942], [-18.09, 3.022, 11.977], [-14.008, 2.884, 12.013], [-4.052, 4.363, 12.099], [-11.892, 4.436, 12.151], [-9.916, 2.764, 12.111], [-2.009, 2.627, 12.156], [-7.992, 4.599, 12.307], [-10.037, 5.966, 13.72], [-0.748, 0.442, 13.793], [-15.28, 1.02, 14.031], [-6.008, 4.097, 14.126], [-5.316, 1.143, 14.091], [-15.974, 3.82, 14.165], [-3.114, 4.18, 14.717], [-18.229, 2.392, 14.757], [-8.248, 2.608, 14.803], [-13.15, 3.812, 14.8], [-12.438, 1.074, 15.938], [-17.528, 5.275, 15.909], [-7.49, 5.425, 16.008], [-2.53, 1.322, 16.095], [-14.773, 5.402, 16.361], [-19.79, 0.986, 16.387], [-4.807, 5.53, 16.454], [-9.76, 0.996, 16.47], [-10.468, 3.9, 16.638], [-0.442, 3.894, 16.598], [-5.577, 2.67, 16.711], [-15.531, 2.544, 16.701], [-3.201, 3.986, 18.151], [-13.193, 3.927, 18.153], [-18.18, 2.53, 18.181], [-8.168, 2.598, 18.218], [-13.922, 1.028, 18.422], [-3.939, 1.099, 18.473], [-8.933, 5.49, 18.45], [-18.927, 5.437, 18.387], [-11.214, 1.135, 18.867], [-1.196, 1.113, 18.864], [-6.205, 5.416, 18.902], [-16.201, 5.347, 18.818], [-10.473, 4.006, 20.222], [-0.461, 3.986, 20.19], [-5.471, 2.55, 20.27], [-15.462, 2.489, 20.232], [-2.745, 2.604, 20.624], [-12.755, 2.58, 20.614], [-7.737, 3.95, 20.695], [-17.732, 3.896, 20.63], [-13.49, 5.401, 20.904], [-3.495, 5.438, 20.934], [-18.478, 1.054, 20.906], [-8.487, 1.115, 20.966], [-1.154, 1.112, 22.382], [-11.19, 1.127, 22.4], [-16.135, 5.376, 22.4], [-6.129, 5.455, 22.457], [-11.876, 3.953, 22.687], [-1.887, 3.931, 22.667], [-6.885, 2.647, 22.705], [-16.879, 2.56, 22.66], [-9.139, 4.053, 23.092], [-19.164, 3.969, 23.039], [-4.171, 2.541, 23.118], [-14.141, 2.497, 23.126]]}, "structure_relaxed_in_r2scan": {"lattice_angstrom": [[0.0, 5.714, 0.0], [-20.01, 0.0, 0.0], [2.339, -0.15, 41.37]], "species": ["Sn", "Sn", "Sn", "Sn", "V", "V", "V", "V", "Sn", "Sn", "Sn", "Sn", "Sn", "Sn", "Sn", "V", "V", "V", "Sn", "Sn", "Sn", "Sn", "Sn", "V", "P", "P", "In", "In", "In", "In", "In", "P", "P", "P", "P", "P", "P", "P", "P", "Ga", "Ga", "Ga", "Ga", "Ga", "In", "In", "In", "In", "In", "P", "P", "P", "P", "P", "Ga", "P", "Ga", "P", "Ga", "P", "Ga", "P", "Ga", "P", "P", "In", "P", "In", "P", "In", "P", "In", "P", "In", "Ga", "P", "Ga", "P", "Ga", "P", "Ga", "P", "Ga", "P", "P", "In", "P", "In", "P", "In", "P", "In", "P", "In", "Ga", "P", "Ga", "P", "Ga", "P", "Ga", "P", "Ga", "P", "P", "In", "P", "In", "P", "In", "P", "In", "P", "In", "Ga", "P", "Ga", "P", "Ga", "P", "Ga", "P", "Ga", "P", "P", "P", "P", "P", "P", "In", "In", "In", "In", "In", "Ga", "Ga", "P", "Ga", "P", "Ga", "Ga", "P", "P", "P", "In", "P", "P", "In", "In", "P", "P", "In", "In", "P", "Sn", "Sn", "Sn", "V", "Sn", "V", "Sn", "Sn", "Sn", "Sn", "Sn", "Sn", "Sn", "Sn", "V", "V", "V", "V", "Sn", "Sn", "Sn", "Sn", "Sn", "Sn", "Sn", "Sn", "V", "V", "V", "V", "Sn", "Sn", "Sn", "Sn", "Sn", "Sn", "Sn", "Sn", "V", "V", "V", "V", "Sn", "Sn", "Sn", "Sn", "Sn", "Sn", "Sn", "Sn", "V", "V", "V", "V", "Sn", "Sn", "Sn", "Sn"], "cartesian_positions_angstrom": [[-10.922, 1.176, -16.986], [-0.88, 1.045, -17.047], [-15.922, 5.331, -16.946], [-5.912, 5.442, -16.945], [-3.181, 5.406, -16.721], [-13.182, 5.387, -16.627], [-18.178, 0.989, -16.626], [-8.199, 1.141, -16.559], [-13.696, 2.627, -16.298], [-3.94, 2.582, -16.221], [-19.003, 3.879, -16.188], [-8.951, 3.97, -16.098], [-1.644, 3.918, -14.886], [-6.527, 2.618, -14.851], [-16.723, 2.519, -14.906], [-2.116, 0.949, -14.546], [-7.317, 5.535, -14.463], [-17.071, 5.321, -14.419], [-11.674, 5.044, -14.355], [-14.449, 0.68, -14.14], [-9.578, 1.257, -14.152], [-4.573, 5.795, -14.02], [-19.489, 0.621, -13.883], [-2.005, 5.493, -12.53], [-7.943, 4.654, -12.141], [-16.083, 4.508, -12.192], [-2.099, 2.562, -12.234], [-14.128, 2.753, -12.139], [-18.048, 2.744, -12.178], [-6.149, 2.846, -12.02], [-9.875, 2.972, -11.976], [-12.066, 4.259, -11.937], [-3.988, 4.316, -11.817], [-0.047, 4.363, -11.825], [-14.042, 1.316, -10.032], [-10.004, 1.329, -10.029], [-17.996, 1.324, -10.027], [-5.99, 1.301, -10.008], [-1.977, 1.213, -10.009], [-16.016, 5.691, -10.075], [-8.012, 5.732, -10.031], [-12.03, 5.745, -10.039], [-4.02, 5.682, -9.886], [-19.941, 5.67, -9.881], [-14.005, 2.857, -8.023], [-10.026, 2.86, -8.014], [-1.992, 2.845, -8.028], [-17.96, 2.844, -8.011], [-6.038, 2.855, -8.009], [-8.018, 4.416, -8.021], [-16.0, 4.421, -8.029], [-12.014, 4.428, -8.018], [-4.007, 4.365, -7.941], [-19.986, 4.36, -7.933], [-16.008, 0.0, -6.003], [-18.009, 1.308, -6.003], [-12.006, 0.0, -6.003], [-14.007, 1.308, -6.003], [-8.004, 0.0, -6.003], [-10.005, 1.308, -6.003], [-4.002, 0.0, -6.003], [-6.003, 1.308, -6.003], [0.0, 0.0, -6.003], [-2.001, 1.308, -6.003], [-16.008, 4.406, -4.002], [-18.009, 2.857, -4.002], [-12.006, 4.406, -4.002], [-14.007, 2.857, -4.002], [-8.004, 4.406, -4.002], [-10.005, 2.857, -4.002], [-4.002, 4.406, -4.002], [-6.003, 2.857, -4.002], [0.0, 4.406, -4.002], [-2.001, 2.857, -4.002], [-16.008, 0.0, -2.001], [-18.009, 1.308, -2.001], [-12.006, 0.0, -2.001], [-14.007, 1.308, -2.001], [-8.004, 0.0, -2.001], [-10.005, 1.308, -2.001], [-4.002, 0.0, -2.001], [-6.003, 1.308, -2.001], [0.0, 0.0, -2.001], [-2.001, 1.308, -2.001], [-16.008, 4.406, 0.0], [-18.009, 2.857, 0.0], [-12.006, 4.406, 0.0], [-14.007, 2.857, 0.0], [-8.004, 4.406, 0.0], [-10.005, 2.857, 0.0], [-4.002, 4.406, 0.0], [-6.003, 2.857, 0.0], [0.0, 4.406, 0.0], [-2.001, 2.857, 0.0], [-16.008, 0.0, 2.001], [-18.009, 1.308, 2.001], [-12.006, 0.0, 2.001], [-14.007, 1.308, 2.001], [-8.004, 0.0, 2.001], [-10.005, 1.308, 2.001], [-4.002, 0.0, 2.001], [-6.003, 1.308, 2.001], [0.0, 0.0, 2.001], [-2.001, 1.308, 2.001], [-16.008, 4.406, 4.002], [-18.009, 2.857, 4.002], [-12.006, 4.406, 4.002], [-14.007, 2.857, 4.002], [-8.004, 4.406, 4.002], [-10.005, 2.857, 4.002], [-4.002, 4.406, 4.002], [-6.003, 2.857, 4.002], [0.0, 4.406, 4.002], [-2.001, 2.857, 4.002], [-16.008, 0.0, 6.003], [-18.009, 1.308, 6.003], [-12.006, 0.0, 6.003], [-14.007, 1.308, 6.003], [-8.004, 0.0, 6.003], [-10.005, 1.308, 6.003], [-4.002, 0.0, 6.003], [-6.003, 1.308, 6.003], [0.0, 0.0, 6.003], [-2.001, 1.308, 6.003], [0.005, 4.395, 7.967], [-4.014, 4.406, 8.006], [-15.993, 4.416, 8.012], [-11.995, 4.429, 8.019], [-8.004, 4.4, 8.01], [-6.007, 2.862, 7.977], [-2.021, 2.862, 8.007], [-13.976, 2.867, 8.014], [-18.0, 2.859, 8.02], [-10.0, 2.866, 7.985], [-0.05, 5.712, 9.936], [-15.99, 5.8, 9.956], [-6.024, 1.214, 9.912], [-3.995, 5.647, 10.063], [-2.041, 1.286, 9.967], [-11.926, 5.703, 10.056], [-8.03, 5.65, 10.067], [-9.961, 1.323, 9.97], [-13.952, 1.332, 10.052], [-18.021, 1.332, 10.057], [-6.059, 2.814, 11.77], [-0.13, 4.399, 11.873], [-16.006, 4.587, 12.014], [-18.043, 2.995, 11.996], [-13.996, 2.951, 12.004], [-4.036, 4.33, 12.089], [-11.849, 4.466, 12.124], [-9.899, 2.764, 12.079], [-1.975, 2.579, 12.168], [-8.008, 4.59, 12.25], [-10.083, 6.032, 13.682], [-0.704, 0.356, 13.792], [-15.231, 0.906, 13.985], [-5.833, 4.041, 14.206], [-5.223, 1.097, 14.027], [-15.912, 3.68, 14.237], [-3.003, 3.977, 14.719], [-18.216, 2.303, 14.749], [-8.161, 2.5, 14.862], [-13.04, 3.612, 14.848], [-12.472, 0.85, 15.934], [-17.578, 5.171, 15.876], [-7.505, 5.297, 15.982], [-2.523, 1.143, 16.084], [-14.833, 5.166, 16.239], [-19.782, 0.902, 16.392], [-4.828, 5.347, 16.29], [-9.769, 0.81, 16.414], [-10.427, 3.735, 16.627], [-0.408, 3.783, 16.586], [-5.533, 2.525, 16.663], [-15.458, 2.359, 16.669], [-3.17, 3.881, 18.092], [-13.146, 3.78, 18.09], [-18.195, 2.389, 18.174], [-8.171, 2.405, 18.168], [-13.895, 0.909, 18.468], [-3.921, 1.048, 18.509], [-8.903, 5.281, 18.513], [-18.884, 5.251, 18.457], [-11.175, 0.928, 18.838], [-1.168, 0.937, 18.844], [-6.174, 5.32, 18.83], [-16.158, 5.206, 18.783], [-10.522, 3.807, 20.209], [-0.512, 3.831, 20.156], [-5.532, 2.464, 20.222], [-15.515, 2.359, 20.195], [-2.789, 2.421, 20.486], [-12.81, 2.345, 20.484], [-7.782, 3.867, 20.585], [-17.759, 3.788, 20.53], [-13.514, 5.231, 20.836], [-3.542, 5.29, 20.869], [-18.488, 0.936, 20.871], [-8.52, 1.003, 20.946], [-1.252, 1.001, 22.34], [-11.26, 0.988, 22.365], [-16.211, 5.182, 22.379], [-6.198, 5.314, 22.432], [-11.942, 3.852, 22.716], [-1.957, 3.859, 22.681], [-6.938, 2.484, 22.715], [-16.929, 2.336, 22.698], [-9.191, 3.875, 23.052], [-19.216, 3.78, 22.99], [-4.23, 2.448, 23.063], [-14.183, 2.345, 23.092]]}}], "notes_on_the_results": {"notes": ["in 1 of its 3 cells the two crystals have mixed, so the interface isn't abrupt: the barrier there is that of the mixed layer found, and not of the contact's own crystal and face, and the interface energy includes the heat of that reaction, as far as this thin cell and short search let it go", "the search could add or remove atoms at the chemical potentials given, as if from a reservoir, and the interface energy includes what that gained; had the two crystals been their only source, with pure elements left over or the alloy's proportions shifted, the same cells would give 0.88 J/m², or less if those elements reacted in turn"]}, "run_times": ["structure search with the learned potential PET-MAD, 3 runs (212 to 235 atoms): 1,000 to 1,571 s each on 16 vCPUs (AMD EPYC).", "r²SCAN relaxation in our DFT code, 3 runs (212 to 235 atoms): 249 to 610 s each on 60 vCPUs (AMD EPYC).", "r²SCAN single point in our DFT code (212 atoms): 727 s on 60 vCPUs (AMD EPYC).", "r²SCAN single point in our DFT code, 2 runs (212 to 235 atoms): 293 to 326 s each on 60 vCPUs (AMD EPYC)."]}